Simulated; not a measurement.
{"formula": "Y6PdP2Se3", "space_group": "C2/m", "property": "optical response and colour of a metal", "method": {"name": "r²SCAN", "program": "dft", "known_error": "In our tests on 21 metals, its reflectance near 633 nm missed the measured one by 4 percentage points in the median, but by 19 to 28 in copper, TiN and AuAl₂, and in an earlier test by 38 in VN."}, "notes": ["The spectrum is that of independent particles, without local fields or spin–orbit coupling. The free electrons' damping isn't calculated, but taken as 0.1 eV. The transitions between bands are smeared by 0.1 eV, and their lifetimes, which would smooth peaks and dips, are left out.", "A reflectance is a flat surface's at normal incidence, and the colour is that of its mirror reflection in daylight. They and ε are means over polarisations. The film is free-standing and has that mean ε, and the sunlight is AM1.5G. The sphere is far smaller than the wavelength, and a value for a range is a mean over photon energy. The dip is the lowest clear local minimum from 390 to 750 nm, and its place is only rough.", "The lowest plasmon is taken as the first energy at which ε₁ rises through zero with an ε₂ under 2, or under 5 if that zero is sharp. The strongest peak of energy loss can lie far higher. Over 8 eV ε₁ often grazes zero, so the plasmon can be many eV wide, and another zero could have counted. Its energy hasn't been tested against measurement."], "structure": {"cell": {"a": 17.822, "b": 4.018, "c": 8.191, "beta": 103.8}, "sites": [["Y", "4i", 0.1666, 0, 0.0968], ["Y", "4i", 0.1717, 0, 0.5717], ["Y", "4i", 0.4955, 0, 0.7573], ["Pd", "2a", 0, 0, 0], ["P", "4i", 0.3328, 0, 0.6655], ["Se", "2c", 0, 0, 0.5], ["Se", "4i", 0.3325, 0, 0.1684]], "relaxed_in": "r²SCAN", "starting_structure": "a calculated one from the Alexandria database"}, "values": {"unscreened_plasma_energy_of_free_electrons_eV": 2.61, "least_unscreened_plasma_energy_over_polarisations_eV": 2.15, "polarisation_of_plasmon_and_onset": "in the direction in which the crystal conducts best", "lowest_plasmon_eV": 16.01, "interband_onset_eV": null, "reflectance_percent": {"450 nm": 26, "550 nm": 21, "633 nm": 24, "650 nm": 26}, "permittivity_at_633_nm": {"ε1": 1.2, "ε2": 4.2}, "dip_in_reflectance": {"wavelength_nm": 580, "reflectance_percent": 19}, "interband_ε2": {"0.5 eV": 47, "0.75 eV": 29, "1 eV": 23, "1.25 eV": 11, "1.5 eV": 6.3, "2 eV": 3.9, "3 eV": 5.9, "5 eV": 7.6}, "colour_CIELAB": {"L*": 54, "a*": 1, "b*": -7, "C*": 7}, "sunlight_absorbed_by_an_opaque_piece_percent": 57, "daylight_through_a_10_nm_film_percent": 64, "width_of_hyperbolic_range_eV": 0.0, "absorption_of_a_small_sphere_in_water_um2_per_um3": {"400 to 700 nm": 16, "700 to 1350 nm": 16}, "mean_interband_ε2_from_800_to_2500_nm": 21}, "ground_state": {"method": "r²SCAN", "program": "dft", "energy_above_hull_meV_per_atom": 46, "magnetic_order": "none"}, "notes_on_the_results": {"notes": ["The free electrons' plasma energy is 2.61 eV (2.9 along b, 2.7 along c and 2.2 perpendicular to the bc plane). The plasmon is given for light polarised in the direction in which the crystal conducts best. That polarisation's ε₁ first rises through zero at 1.79 eV, but with an ε₂ of 3.3 that is too damped to count as a plasmon. With such a loss a zero counts only if its width is under a fifth of its energy, and this one's width is 0.48 eV. The lowest zero that is sharp, or has little loss, is the plasmon at 16.01 eV.", "Up to 8 eV, the mean ε₂ of the transitions between bands has a local peak of 8.6 at 5.6 eV. For light polarised in the direction in which the crystal conducts best, the ε₂ of the transitions between bands is already over 1 at 0.3 eV, the lowest energy that is looked at, so no onset is given. A clear window, in which it stays under 1 just above the plasmon, is looked for only where the plasmon lies under 5 eV.", "At 633 nm, by axis, ε is −0.49 + 5.9i at 34° from a, 1.7 + 3.8i at 20° from c and 2.3 + 3.0i along b. Depending on the polarisation, the reflectance runs from 16 to 35%, a contrast of 19 points.", "Between 0.5 and 5 eV, a small sphere of it in water absorbs with its most prominent peak at 1.60 eV, where its cross-section for each volume is 28 μm² per μm³ and ε is −2.7 + 4.4i for the polarisation that absorbs most. By 5 eV that cross-section has risen further, to 38. The sphere's plasmon needs ε₁ near −3.5 and a small ε₂.", "From 6.22 eV to 6.89 eV, ε₁ is negative for one polarisation and positive for another, and that is the widest of several such stretches. But to count as hyperbolic it has to be larger in size than ε₂ in both, and no such range is 0.05 eV wide. Within that stretch it comes nearest at 6.61 eV, where ε is −0.97 + 7.7i at 45° from a and 0.97 + 7.4i at 31° from c."]}, "run_times": {"this_property": ["r²SCAN single point with independent-particle optics (12 atoms, 240 k-points, 120-point k-mesh for the optics, 187 bands, k·p interpolation between the k-points): 57 s on 16 vCPUs (AMD EPYC)."]}}